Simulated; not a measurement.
{"formula": "CaYMn2O6", "space_group": "Pmn2_1", "property": "relaxed structure and formation energy", "method": {"name": "r²SCAN+U (U = 1.7 eV on Mn)", "program": "dft", "known_error": "On oxides and halides with a U in our tests, it missed measured formation enthalpies by 0.03 eV per atom and volumes by 1% on average. Its competing phases and elements may have used any of our builds. Put on one zero, their energies agreed within 0.13 meV per atom in nine of ten, but about one magnetic run in fifty ended in another state."}, "notes": ["A learned potential took the relaxation's first steps, and DFT finished it. No distortion of lower symmetry was looked for, except any that an order of spins or orbitals brings, so the crystal may be unstable against one.", "The hull is built from a list of measured and predicted phases of these elements, in the same method. Most of those were relaxed by a learned potential and then loosely by DFT, which in a few left the potential's cell as it was.", "The energies of the metals with a U, and of O₂, F₂ and Cl₂, each have a shift that is fitted to measured formation enthalpies.", "The states at the Fermi level are averaged over about 0.1 eV.", "A label such as O1 counts that element's sites, in the structure's order.", "The formation energy is relative to fcc Ca, hcp Y (ferromagnetic in r²SCAN, unlike the real metal; the moments lower that metal by about 40 meV per Y atom), Mn's fitted energy and O₂'s fitted energy.", "The relaxed crystal is itself among the listed phases, one from the Materials Project.", "r²SCAN+U can choose the wrong magnetic order, or give one to a crystal that really has none."], "caution": "Some of these results are doubtful; see the notes after them.", "values": {"formation_energy_eV_per_atom": -2.809, "energy_above_hull_meV_per_atom": 0, "band_gap_eV": 0.0, "states_at_fermi_level_per_eV_per_atom": 0.14, "unenhanced_sommerfeld_coefficient_mJ_per_K2_per_mol_of_atoms": 0.34, "density_g_per_cm3": 5.15, "volume_Å3_per_atom": 10.8, "magnetic_order": "ferromagnetic", "kind_of_order_is_decided_in_this_method": true, "net_moment_μB_per_formula_unit": 7.0, "dimensions_of_bonding": 3, "is_polar": true, "nearest_neighbours_Å": {"Mn–O": 1.93, "Y–O": 2.26, "Ca–O": 2.31}, "neighbours": {"Ca": "8 O at 2.31 to 2.62 Å [1 more O at 3.05 Å]", "Y": "8 O at 2.26 to 2.62 Å [1 more O at 3.11 Å]", "Mn": "6 O at 1.93 to 1.98 Å [MnO₆ octahedron]", "O1 and O2": "2 Mn at 1.93 to 1.94 Å (149 to 152° apart), 1 Y at 2.26 to 2.30 Å and 1 Ca at 2.31 to 2.40 Å", "O3": "2 Mn at 1.95 and 1.96 Å (149° apart), 1 Y at 2.30 Å and 2 Ca at 2.55 and 2.62 Å", "O4": "2 Mn at 1.96 and 1.98 Å (154° apart), 1 Ca at 2.35 Å and 2 Y at 2.46 and 2.62 Å"}, "shortest_distances_of_other_pairs_Å": {"Y–Mn": 3.06, "Ca–Mn": 3.07, "Ca–Y": 3.67, "Mn–Mn": 3.73}, "lowest_mixture_of_other_formulas": [{"formula": "CaY2Mn3O9", "space_group": "Pnma", "share_of_atoms": 0.5, "formation_energy_eV_per_atom": -2.889, "structure_is_by_analogy": true}, {"formula": "Ca2YMn3O9", "space_group": "Pnma", "share_of_atoms": 0.5, "formation_energy_eV_per_atom": -2.729, "structure_is_from": "the Materials Project"}], "energy_above_that_mixture_meV_per_atom": 0}, "structure": {"cell": {"a": 7.469, "b": 5.467, "c": 5.291}, "sites": [["Ca", "2a", 0, 0.1993, 0], ["Y", "2a", 0, 0.6884, 0.4744], ["Mn", "4b", 0.2501, 0.2459, 0.4887], ["O", "2a", 0, 0.2776, 0.5707], ["O", "2a", 0, 0.7734, 0.8933], ["O", "4b", 0.2023, 0.9498, 0.2901], ["O", "4b", 0.2062, 0.4605, 0.1988]], "relaxed_in": "r²SCAN+U (U = 1.7 eV on Mn)", "before_relaxation": {"source": "a calculated one from the Materials Project", "space_group": "Pmn2_1", "cell": {"a": 7.577, "b": 5.554, "c": 5.355}, "sites": [["Ca", "2a", 0, 0.197, 0], ["Y", "2a", 0, 0.6865, 0.4725], ["Mn", "4b", 0.2499, 0.2462, 0.4882], ["O", "2a", 0, 0.2816, 0.5744], ["O", "2a", 0, 0.7763, 0.888], ["O", "4b", 0.2002, 0.9479, 0.2915], ["O", "4b", 0.2034, 0.459, 0.1967]]}}, "notes_on_the_results": {"notes": ["Through its 8 O, Ca shares faces with 2 Mn, edges with 4 Y and 4 Mn, and corners with 4 Ca, 2 Y and 2 Mn. Through its 8 O, Y shares faces with 2 Mn, edges with 4 Ca and 4 Mn, and corners with 2 Ca, 4 Y and 2 Mn. Through its 6 O, Mn shares faces with 1 Ca and 1 Y, edges with 2 Ca and 2 Y, and corners with 1 Ca, 1 Y and 6 Mn (Mn–O–Mn 149 to 154°).", "Another structure of this formula, one built by analogy with a form of CaNdMn₂O₆, in space group Pmc2_1, lies 1 meV per atom below the crystal, which counts as a tie, and has nearly the same volume.", "Occupations of the d shells' natural orbitals, out of 1 for each spin, with U = 1.7 eV on Mn: Mn, majority 1.00, 0.99 × 2, 0.68, 0.60 and minority 0.24, 0.23, 0.11, 0.10, 0.09.", "The electrons with a U may settle in several states, and this is the lowest that a search found in this cell.", "Its electrons could fill whole bands, but these overlap the next by at least 1.54 eV.", "The crystal comes out as a metal with its U, which suits insulators: a U favours moments, and an order of charges or orbitals that would open a gap can be missed."]}, "run_times": {"relaxation_and_ground_state": ["r²SCAN+U single point, 14 runs (20 atoms, spin-polarised): from 28 s (24 k-points, light settings) to 61 s (54 k-points) on 4 vCPUs (Intel Xeon), summing to 10 min.", "r²SCAN+U single point, 18 runs (spin-polarised): from 13 s (20 atoms, 96 k-points, light settings) to 1.9 min (40 atoms, 200 k-points) on 16 vCPUs, summing to 11 min.", "r²SCAN+U search for the lowest filling of the orbitals, 2 runs (20 atoms, 18 k-points, spin-polarised, light settings): 37 to 82 s each on 4 vCPUs (Intel Xeon).", "r²SCAN+U relaxation, 4 runs (spin-polarised): from 50 s (20 atoms, 200 k-points, 6 steps) to 2.2 min (40 atoms, 100 k-points, 6 steps) on 16 vCPUs, summing to 5.5 min.", "r²SCAN+U single point with band energies, 2 runs (20 atoms, 400 k-points, spin-polarised): 25 s (bands at 14 k-points) and 59 s (bands at 205 k-points) on 16 vCPUs (AMD EPYC).", "Together these used 5.7 vCPU-hours."]}}